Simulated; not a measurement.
{"formula": "SrZnTi2O6", "space_group": "C2/c", "property": "refractive index and optical absorption", "method": {"name": "r²SCAN by independent particles, moved to HSE06's gap, without excitons, local fields, phonons or spin–orbit coupling", "program": "dft", "known_error": "In our tests on 54 crystals with direct gaps over 1.2 eV, it missed the refractive index measured below the gap by 3% on average, while Abbe numbers were about a quarter too high, and absorption near the edge was often only half the measured."}, "notes": ["The onsets share the error of HSE06's gap. In our tests on 35 oxides of early transition metals to which it gave over 4 eV, HSE06's gap was always wider than the measured one, mostly an edge of absorption, by 1.0 eV on average.", "Coordinates of k are in the reciprocal axes of the conventional cell.", "The remaining notes are on the crystal's structure and ground state.", "In a wide-gap oxide of Ti, V, Nb, Ta, Mo or W, the gap in r²SCAN is typically 0 to 15% below the measured edge of absorption, by our tests."], "structure": {"cell": {"a": 9.247, "b": 11.028, "c": 6.262, "beta": 114.74}, "sites": [["Sr", "4e", 0, 0.1061, 0.25], ["Zn", "4e", 0, 0.7973, 0.25], ["Ti", "8f", 0.146, 0.4212, 0.1734], ["O", "8f", 0.0958, 0.2713, 0.06], ["O", "8f", 0.1181, 0.4558, 0.4535], ["O", "8f", 0.1379, 0.0808, 0.6889]], "relaxed_in": "r²SCAN", "starting_structure": "a calculated one from the Alexandria database"}, "values": {"refractive_index_at_long_wavelengths": 1.9, "electronic_permittivity": 3.61, "refractive_index_at_589_nm": 1.94, "refractive_index_at_589_nm_by_polarisation": {"at 25° from c": 1.9, "along b": 1.96, "at 50° from a": 1.97}, "birefringence_at_long_wavelengths": 0.06, "birefringence_at_589_nm": 0.066, "abbe_number": 31, "onset_of_direct_absorption_at_1_per_μm_eV": 5.07, "onset_above_band_gap_eV": 0.04, "onset_of_direct_absorption_at_10_per_μm_eV": 5.47, "direct_absorption_at_589_nm_per_μm": 0, "efficiency_of_an_ideal_solar_cell_0.5_μm_thick_by_direct_absorption_percent": 0.0}, "ground_state": {"method": "r²SCAN", "program": "dft", "energy_above_hull_meV_per_atom": 69, "magnetic_order": "none"}, "notes_on_the_results": {"notes": ["Every transition is moved up by 1.27 eV, which makes the least direct gap 5.04 eV, as in HSE06. The band gap in HSE06 is 5.02 eV, and without phonons nothing is absorbed between the two.", "The transition across r²SCAN's least direct gap, at a point near k = (0.01, 1, −0.07), is weak: its Kane energy 2|p|²/m is 0.17 eV, as a mean over polarisations. The first transition at that point whose mean Kane energy is 1 eV or more lies 1.32 eV higher.", "Some polarisation reaches 1 per μm at 5.04 eV, and at 5.27 eV all of them do, a spread of 0.23 eV. The first polarisation lies at 24° from c and the last at 39° from a, 81° apart.", "Up to 12 eV, the mean ε₂, smoothed, has peaks of 4.8 at 6.6 eV and 5.0 at 8.7 eV."]}, "run_times": {"this_property": ["HSE06 single point with band energies (20 atoms, 3×3×3 k-mesh, bands at 8 k-points): 33 s on 16 vCPUs (AMD EPYC).", "r²SCAN single point with independent-particle optics, 2 runs (20 atoms, 60 k-points): 34 s (1 k-point for the optics, 66 empty bands) and 10 min (92 empty bands) on 4 vCPUs (AMD EPYC).", "Together these used 53 vCPU-minutes."]}}